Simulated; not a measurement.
{"title": "A matched pair for the selective deposition of Ru: Ru(tmm)(CO)₃, with SiMe₂(NMe₂)₂ as the inhibitor, on Ru(0001) and on TiO₂", "precursor": "Ru(tmm)(CO)₃ [tricarbonyl(trimethylenemethane)ruthenium]", "inhibitor": "SiMe₂(NMe₂)₂ [bis(dimethylamino)dimethylsilane]", "co-reactant": "H₂ [hydrogen]", "series": ["Selective deposition: each precursor, after SiMe₂(NMe₂)₂ [bis(dimethylamino)dimethylsilane], on two surfaces. The first is bare Ru(0001), and the second is amorphous TiO₂ with 4.1 OH per nm²", "Selective deposition: Ru(tmm)(CO)₃ [tricarbonyl(trimethylenemethane)ruthenium], after each inhibitor, on two surfaces. The first is bare Ru(0001), and the second is amorphous TiO₂ with 4.1 OH per nm²", "Selective deposition: Ru(tmm)(CO)₃ [tricarbonyl(trimethylenemethane)ruthenium], after SiMe₂(NMe₂)₂ [bis(dimethylamino)dimethylsilane], on two surfaces. The first is bare Ru(0001), and the second is each member in turn"], "method": "Plane-wave PAW DFT, on periodic slabs. Learned potentials quenched any glass and proposed the poses and paths, and r²SCAN+rVV10 refined the lowest, so it gives the structures, bond lengths and charges. The other functionals' energies are single points on those structures, with hybrids only where the slab has a gap. A lower pose or path may exist, and only a few sorts of first reaction were searched. On a layer those were up to three sorts at what is left of the surface, and one attack on the inhibitor.", "known_errors": "Such calculations failed our test of whether they predict a measured selectivity. A kinetic rule, which we fixed beforehand, turned their energies into a call of growth on one surface, on the other, or with no selectivity. It was right for 22 of 50 published cases (44%), where always saying “no selectivity” is right for 25. Of the 25 selective cases it got 6 and had 3 backwards, and it called 9 of the other 25 selective. Where all the functionals agreed it was right for 19 of 38. On 24 further cases it got 11, as does that same guess. This tests the slabs, the energies and that rule together, and says nothing of any one energy's accuracy. The simpler comparisons of rates that are given here weren't tested themselves, and neither they nor the methods' agreement should be read as a forecast of whether or where a film grows. Each surface is one small, ideal patch, which is taken to stay as it is. A rate is that of the most reactive site that was found, however scarce, so a face with few such sites can seem as reactive as one with many. Steps, grain boundaries, dirt, later reactions, the precursor's decomposition in the gas and the growth of nuclei are left out, so a ratio of first steps' rates isn't a film's selectivity. This method's transition states missed our check against measurements: r²SCAN+rVV10 put 18 of 19, mostly of small molecules on silicon and metals, lower against the gas than experiments do, and was off by 0.38 eV on average (76% of their mean size, or 3.7 decades in a rate at 250 °C), and rev-vdW-DF2 by 0.30 eV (59%). A second check judged r²SCAN+rVV10's mean errors by pass marks that we fixed beforehand. Its measurements are mostly of small molecules, and its desorptions mostly of weakly bound ones, near 200 K. The 55 free-energy barriers to desorption from metals were 22% off, mostly too high, which passes, but is no better than guessing one value for all (rev-vdW-DF2 was 30% off, mostly too low, and misses). Without Au and Ag r²SCAN+rVV10's error is 32%, which would miss. The 31 on bare oxides and graphite were 18% off, which passes (rev-vdW-DF2 was 29% off, and misses). The 20 prefactors of desorption were 1.5 decades off, mostly too high, which only just passes, but is no better than guessing one value for all. The 16 free-energy barriers to a first reaction on metals were 26% off, mostly too low, which misses (rev-vdW-DF2 was 26% off, mostly too low, and misses). The 14 free-energy barriers to a layer's decomposition on metals were 51% off, mostly too high, which misses, and is no better than guessing one value for all (rev-vdW-DF2 was 50% off, and misses). The worst was four times too high, in a perfect layer that left its fragments no free site, and 3 more layers gave no value. The 10 chances that a precursor reacts at a collision were 4.2 decades off, too high in 8, which misses, and is no better than guessing one value for all (rev-vdW-DF2 was 4.0 decades off, too high in 8, and misses). About half of those references are our estimates from the dose that saturates a face, whereas the calculation is for its best site. The 12 chances that H₂ or CH₄ reacts at a collision with a metal were 1.6 decades off, too high in 12, which passes (rev-vdW-DF2 was 1.0 decades off, too high in 10, and passes). The 43 full layers' densities were 27% off, which misses. On metals the outcome was right for 42 of 43 molecules that react on heating, and 18 of 27 that leave whole, which misses. Another 5 of its slowest cases hadn't ended. No rate was checked for a precursor of Mo, Ru or Hf, on a native oxide, or for any precursor on a layer.", "definitions": "Energies are electronic ones, in eV, with no zero-point term. A binding energy, a top and a reaction energy count from the surface and the molecule apart, and are negative where they lie lower. A reaction's top is its highest saddle, or what stands in for one, and its products may lie higher still. Its barrier is that top above the whole molecule's bound state, as it's given. No barrier was searched between that state and the gas or a path's start, so the desorption barrier is taken as the binding's size. A reaction's values are those of the site where its path was followed, and its product may lie lower at another. A table of the fastest reaction's rates takes each method's own fastest at each temperature. But on a layer each reaction's way in from the gas was followed too, and gives the top where it's the harder step. A layer's loss counts from the intact layer, with any co-reactant apart. It's that of one of the better-held molecules, so a weaker one may go sooner, and the last ones later. A method that has no value for it is given r²SCAN+rVV10's in the fates. Those and the uptakes are a freshly dosed layer's, before any co-reactant. A star marks what is bound to the surface, and ·H a molecule or ligand that has taken up a hydrogen.", "rates": {"about": "Rates are by transition-state theory, from each named method's energies on r²SCAN+rVV10's structures, with a value for each temperature. The spread is the range of the methods' logarithms. rev-vdW-DF2 and optB88-vdW are close kin, so their agreement shows little. Gases are ideal, with their translation, rigid rotation, symmetry number and spin. Calculated vibrations are r²SCAN+rVV10's harmonic ones, of the whole molecule and of the surface's light atoms that it engages. A small imaginary one counts as real, and any under 50 cm⁻¹ is raised to that. Estimated vibrations come from a rule of ours, which turns a gas's rigid motions into soft vibrations and is fitted to calculated ones, so their prefactors are only typical ones. On 919 calculated states, most of them outside that fit, it misses the free energy's thermal part by 12% on average (about 13-fold in a rate at 280 °C), and by far more with bulky ligands, so it's shifted to match a like calculated state where there is one. For a bulky precursor that is bonded or reacting on an insulator's layer, that shift instead comes from fits of ours to how tightly its structure is held, made on about 4,000 calculated states. With each face left out in turn, they miss those states' thermal part by 5% on average (about threefold in a rate at 250 °C). They're less sure in the most crowded states, and at a top that is no saddle. On a conductor's layer the same fits are used, and are less sure, since they were made on insulators. They're corrected there by half of their mean miss on the clean face, for that precursor or else for others. Every site is taken to cover 0.2 nm², to match the calculated one, to ignore its neighbours and to trap each molecule that strikes it while it's empty. Desorption follows from that by detailed balance. “At once” marks a constant over kT/h, about 10¹³ s⁻¹, where this theory fails and no spread is given. A reaction's rate is how fast an unreacted site is converted for good, if that were its only reaction. A product can fall back until its by-product leaves, or until a further step uses it up, which is assumed to take a second. Only the time that a site spends unreacted is counted, so a rate can exceed that step's. A layer's group that leaves as a molecule counts as lost only once it's in the gas. An H atom that splits off an arriving molecule on a metal is assumed not to return. The rate includes the wait for a molecule, so it can't exceed the collisions, and methods that all reach that limit may still differ on the barrier. Tunnelling, other conformers and a weakly bound molecule's free gliding are left out, so the spread isn't the whole error. These are single steps on an ideal face, and not rates of growth.", "celsius": [150, 250, 350], "pressures_Pa": {"precursor": 10, "inhibitor": 100, "co-reactant": 100}}, "surfaces": {"Ru(0001)": {"is": "bare Ru(0001)", "work_function_eV": {"r²SCAN+rVV10": 5.15}}, "TiO₂": {"is": "amorphous TiO₂ with 4.1 OH per nm²", "note": "This is one patch of 1.5 nm² of one glass, whose sites differ from each other and from other patches'. It has a hollow about 5 Å deep. In r²SCAN+rVV10 its three water molecules gain 1.35, 1.05 and 0.44 eV in turn, so the last is too weakly bound to stay even in moist air, and the second would probably desorb in a hot, dry reactor.", "slab's_band_edges_from_the_vacuum_eV": {"r²SCAN+rVV10": {"highest_filled": -7.81, "lowest_empty": -4.6}, "HSE06-D3(BJ)": {"highest_filled": -8.55, "lowest_empty": -4.15}}}}, "precursor_on_the_clean_surfaces": {"Ru(0001)": {"cell": "1.01 nm², 64 atoms before the gas, 3×3 k-points and 540 eV", "doubts": ["Some of these results are doubtful; see the notes after them."], "whole_molecule": {"held_by": "10 bonds between its C and the face's Ru, 3 bonds between its Ru and the face's Ru and 1 bond between its O and the face's Ru", "shortest_distances_Å": {"its C to the face's Ru": 2.0, "its Ru to the face's Ru": 2.66, "its O to the face's Ru": 2.19}, "its_most_stretched_bond": "Ru–C, by 61%", "bader_charge_of_the_bound_molecule_e": -1.39, "binding_energy_eV": {"r²SCAN+rVV10": -4.17, "rev-vdW-DF2": -3.54, "optB88-vdW": -3.2, "spread": "0.97 eV (23%)"}, "vibrations": "calculated", "desorption": {"log10_prefactor_per_second_at_250_C": 18.9, "log10_rate_constant_per_second": {"r²SCAN+rVV10": [-32.3, -22.5, -15.8], "rev-vdW-DF2": [-24.7, -16.3, -10.7], "optB88-vdW": [-20.7, -13.1, -8.0], "spread": [11.6, 9.4, 7.8]}}}, "fastest_reaction_by_r²SCAN+rVV10_at_250_C": {"equation": "Ru(tmm)(CO)₃ → C₇H₅O₃Ru* + H*, by C–H scission", "doubts": ["Its top is the highest structure on the lowest way through all that DFT's search calculated, and may be no true saddle.", "Some of these results are doubtful; see the notes after them."], "sort": "scission of one of its C–H bonds", "lengths_at_its_top_Å": {"C–H, parting": 1.57}, "bader_charge_of_the_gas's_atoms_at_its_end_e": -1.74, "reaction_energy_eV": {"r²SCAN+rVV10": -4.55, "rev-vdW-DF2": -3.88, "optB88-vdW": -3.49, "spread": "1.06 eV (23%)"}, "vibrations": "calculated", "log10_prefactor_per_second_at_250_C": 13.1, "notes_on_the_results": {"doubts": ["An approximate top stands in for its transition state, so its rate is rough."]}}, "other_reactions": [{"equation": "Ru(tmm)(CO)₃ → Ru(tmm)(CO)₂* + CO*", "doubts": ["Some of these results are doubtful; see the notes after them."], "r²SCAN+rVV10": {"reaction_energy_eV": -4.26}, "notes_on_the_results": {"doubts": ["At 250 °C its product mostly falls back.", "Its top has no imaginary vibration among the atoms that were moved, so it's very flat, or needs more of the face to move.", "Its reaction energy is that of a lower form of the product, to which no way was calculated."]}}], "notes_on_the_results": {"doubts": ["The bound molecule has a bond far longer than in the gas (Ru–C, by 61%), so it's only loosely called whole. Its binding, and the barriers that count from it, are those of a molecule that has already opened or partly come apart."]}}, "TiO₂": {"cell": "1.46 nm², 117 atoms before the gas, 1×1 k-points and 540 eV", "whole_molecule": {"held_by": "1 hydrogen bond between its O and the face's H", "shortest_distances_Å": {"its O to the face's H": 2.29}, "bader_charge_of_the_bound_molecule_e": 0.0, "binding_energy_eV": {"r²SCAN+rVV10": -0.84, "rev-vdW-DF2": -0.67, "optB88-vdW": -0.98, "HSE06-D3(BJ)": -1.03, "ωB97M-V": -0.87, "spread": "0.36 eV (43%)"}, "vibrations": "calculated", "desorption": {"log10_prefactor_per_second_at_250_C": 17.2, "log10_rate_constant_per_second": {"r²SCAN+rVV10": [8.5, 10.2, 11.3], "rev-vdW-DF2": [10.5, 11.8, 12.6], "optB88-vdW": [6.8, 8.8, 10.1], "HSE06-D3(BJ)": [6.3, 8.4, 9.8], "ωB97M-V": [8.1, 9.9, 11.0], "spread": [4.2, 3.4, 2.8]}}}, "fastest_reaction_by_r²SCAN+rVV10_at_250_C": {"equation": "O–H* + Ru(tmm)(CO)₃ → O–Ru(CO)₃(tmm·H)*", "doubts": ["Some of these results are doubtful; see the notes after them."], "sort": "addition of the face's O–H to its tmm ligand and its Ru", "lengths_at_its_top_Å": {"O–H, parting": 0.98, "H–C, forming": 2.0, "Ru–O, forming": 2.68}, "bader_charge_of_the_gas's_atoms_at_its_end_e": 0.75, "reaction_energy_eV": {"r²SCAN+rVV10": -1.5, "rev-vdW-DF2": -1.31, "optB88-vdW": -1.67, "HSE06-D3(BJ)": -1.63, "spread": "0.36 eV (24%)"}, "vibrations": "calculated", "log10_prefactor_per_second_at_250_C": 12.4, "notes_on_the_results": {"doubts": ["Its reaction energy is that of a lower form of the product, to which no way was calculated."]}}, "other_reactions": [{"equation": "Ru(tmm)(CO)₃ → Ru(tmm)(CO)₂* + CO", "doubts": ["Some of these results are doubtful; see the notes after them."], "r²SCAN+rVV10": {"reaction_energy_with_the_by_product_in_the_gas_eV": 0.86, "the_same_with_the_product_settled_to_a_lower_form_which_the_rates_do_not_use_eV": 0.73}, "notes_on_the_results": {"doubts": ["Another proposed path, which might be lower, came to nothing in DFT."]}}]}}, "inhibitor_on_the_clean_surfaces": {"Ru(0001)": {"cell": "1.01 nm², 64 atoms before the gas, 3×3 k-points and 510 eV", "whole_molecule": {"held_by": "2 bonds between its N and the face's Ru", "shortest_distances_Å": {"its N to the face's Ru": 2.3}, "its_most_stretched_bond": "Si–N, by 4%", "bader_charge_of_the_bound_molecule_e": 0.05, "binding_energy_eV": {"r²SCAN+rVV10": -2.08, "rev-vdW-DF2": -1.63, "optB88-vdW": -1.66, "spread": "0.45 eV (22%)"}, "vibrations": "calculated", "desorption": {"log10_prefactor_per_second_at_250_C": 20.5, "log10_rate_constant_per_second": {"r²SCAN+rVV10": [-3.6, 1.0, 4.1], "rev-vdW-DF2": [1.7, 5.3, 7.8], "optB88-vdW": [1.4, 5.0, 7.5], "spread": [5.3, 4.3, 3.7]}}}, "fastest_reaction_by_r²SCAN+rVV10_at_250_C": {"equation": "SiMe₂(NMe₂)₂ → C₆H₁₇N₂Si* + H*, by C–H scission", "doubts": ["Some of these results are doubtful; see the notes after them."], "sort": "scission of one of its C–H bonds", "lengths_at_its_top_Å": {"C–H, parting": 1.42}, "bader_charge_of_the_gas's_atoms_at_its_end_e": -0.55, "reaction_energy_eV": {"r²SCAN+rVV10": -2.75, "rev-vdW-DF2": -2.23, "optB88-vdW": -2.15, "spread": "0.60 eV (22%)"}, "vibrations": "calculated", "log10_prefactor_per_second_at_250_C": 12.3, "notes_on_the_results": {"doubts": ["Its reaction energy is that of a lower form of the product, to which no way was calculated."]}}, "other_reactions": [{"equation": "SiMe₂(NMe₂)₂ → SiMe₂(NMe₂)* + NMe₂*", "r²SCAN+rVV10": {"reaction_energy_eV": -2.41}, "notes_on_the_results": {"doubts": ["At 250 °C its product mostly falls back."]}}]}, "TiO₂": {"cell": "1.46 nm², 117 atoms before the gas, 1×1 k-points and 540 eV", "whole_molecule": {"held_by": "2 bonds between its N and the face's Ti", "shortest_distances_Å": {"its N to the face's Ti": 2.36}, "its_most_stretched_bond": "Si–N, by 4%", "bader_charge_of_the_bound_molecule_e": 0.26, "binding_energy_eV": {"r²SCAN+rVV10": -1.38, "rev-vdW-DF2": -1.15, "optB88-vdW": -1.41, "HSE06-D3(BJ)": -1.32, "ωB97M-V": -1.38, "spread": "0.26 eV (19%)"}, "vibrations": "calculated", "desorption": {"log10_prefactor_per_second_at_250_C": 20.7, "log10_rate_constant_per_second": {"r²SCAN+rVV10": [6.1, 8.9, 10.8], "rev-vdW-DF2": [8.9, 11.1, 12.7], "optB88-vdW": [5.7, 8.6, 10.5], "HSE06-D3(BJ)": [6.9, 9.5, 11.3], "ωB97M-V": [6.2, 9.0, 10.8], "spread": [3.2, 2.5, 2.2]}}}, "fastest_reaction_by_r²SCAN+rVV10_at_250_C": {"equation": "O–H* + SiMe₂(NMe₂)₂ → O–SiMe₂(NMe₂)* + HNMe₂", "doubts": ["Some of these results are doubtful; see the notes after them."], "sort": "exchange of its NMe₂ with the face's O–H", "lengths_at_its_top_Å": {"O–H, parting": 2.19, "H–N, forming": 1.02, "Si–O, forming": 3.04}, "reaction_energy_with_the_by_product_in_the_gas_eV": {"r²SCAN+rVV10": -1.45, "rev-vdW-DF2": -1.26, "optB88-vdW": -1.45, "HSE06-D3(BJ)": -1.53, "spread": "0.27 eV (19%)"}, "desorption_barrier_of_the_by_product_eV": {"r²SCAN+rVV10": 0.62, "rev-vdW-DF2": 0.56, "optB88-vdW": 0.76, "HSE06-D3(BJ)": 0.72, "spread": "0.20 eV (32%)"}, "vibrations": "calculated", "log10_prefactor_per_second_at_250_C": 11.4, "notes_on_the_results": {"doubts": ["Its saddle is very loose, or another motion's."]}}, "other_reactions": [{"equation": "SiMe₂(NMe₂)₂ → SiMe₂(NMe₂)* + NMe₂*", "doubts": ["Some of these results are doubtful; see the notes after them."], "r²SCAN+rVV10": {"reaction_energy_eV": -1.43}, "notes_on_the_results": {"doubts": ["At 250 °C its product mostly falls back.", "A path with a saddle 0.16 eV lower was passed over, for its poorer product or its other stages.", "Its reaction energy is that of a lower form of the product, to which no way was calculated."]}}]}}, "inhibitor_layers": {"Ru(0001)": {"form": "a layer of SiC₆H₁₇N₂ from SiMe₂(NMe₂)₂, held by C–Ru and N–Ru bonds (SiMe₂(NMe₂)₂ → SiC₆H₁₇N₂* + ½ H₂)", "molecules_in_the_cell": 3, "molecules_per_nm2": 1.9, "height_Å": 5.5, "bonds_to_the_face": {"C–Ru": {"for_each_molecule": 1.7, "mean_Å": 2.22}, "N–Ru": {"for_each_molecule": 1.3, "mean_Å": 2.29}}, "share_of_the_face_hidden_from_above": 0.93, "widest_opening_from_above_Å": 1.3, "widest_opening_with_one_missing_Å": 5.4, "energy_of_adding_the_first_eV": {"r²SCAN+rVV10": -2.2, "rev-vdW-DF2": -1.79, "optB88-vdW": -1.77, "spread": "0.43 eV (20%)"}, "loss_by_heat": {"equation": "C₆H₁₇N₂Si* → CH₂* + C₅H₁₅N₂Si*", "doubts": ["Only the scission of one of each molecule's Si–C bonds was searched. Its other bonds may part far sooner.", "Some of these results are doubtful; see the notes after them."], "reaction_energy_eV": {"r²SCAN+rVV10": -0.59, "rev-vdW-DF2": -0.53, "optB88-vdW": -0.32, "spread": "0.27 eV (46%)"}, "vibrations": "calculated and estimated", "log10_rate_of_crossing_its_top_per_molecule_per_second": {"r²SCAN+rVV10": [10.8, 11.1, 11.4], "rev-vdW-DF2": [10.8, 11.2, 11.4], "optB88-vdW": [8.9, 9.6, 10.1], "spread": [1.9, 1.6, 1.3]}, "notes_on_the_results": {"doubts": ["By r²SCAN+rVV10 at 250 °C its product mostly falls back, so its rate of crossing is an upper limit on its decomposing by this path.", "In C₆H₁₇N₂Si* → CH₂* + C₅H₁₅N₂Si* nothing was followed to the gas. Its products were reached by no joined path, and may still lie far above their lowest places. So the molecule may decompose nearly as fast as it crosses that top.", "Its reaction energy is that of a lower form of the product, to which no way was calculated."]}}, "loss_by_H₂": {"equation": "C₆H₁₇N₂Si* + H₂ → SiMe₂(NMe₂)₂ + H*", "doubts": ["Some of these results are doubtful; see the notes after them."], "reaction_energy_with_the_by_product_in_the_gas_eV": {"r²SCAN+rVV10": 0.63, "rev-vdW-DF2": 0.38, "optB88-vdW": 0.56, "spread": "0.25 eV (40%)"}, "vibrations": "calculated", "log10_rate_per_molecule_per_second": {"r²SCAN+rVV10": [0.7, 1.6, 2.1], "rev-vdW-DF2": [0.1, 0.9, 1.4], "optB88-vdW": [-0.5, 0.5, 1.1], "spread": [1.2, 1.1, 1.0]}, "notes_on_the_results": {"doubts": ["The layer is crowded, in that its weakest molecule gains 1.4 eV less than a lone one in r²SCAN+rVV10. Any one molecule's loss can relieve that, so a fast loss may only thin the layer."]}}}, "TiO₂": {"form": "a layer of SiC₄H₁₂N from SiMe₂(NMe₂)₂, held by Si–O and N–Ti bonds, in place of some of the face's H (SiMe₂(NMe₂)₂ + H* → SiC₄H₁₂N* + C₂H₇N)", "molecules_in_the_cell": 3, "molecules_per_nm2": 2.0, "height_Å": 3.3, "bonds_to_the_face": {"Si–O": {"for_each_molecule": 1.0, "mean_Å": 1.66}, "N–Ti": {"for_each_molecule": 0.3, "mean_Å": 2.46}}, "share_of_the_face_hidden_from_above": 0.75, "widest_opening_from_above_Å": 4.2, "widest_opening_with_one_missing_Å": 7.4, "face's_protons_left_in_the_cell": {"O–H": 3}, "energy_of_adding_the_first_eV": {"r²SCAN+rVV10": -1.43, "rev-vdW-DF2": -1.34, "optB88-vdW": -1.54, "HSE06-D3(BJ)": -1.59, "ωB97M-V": -1.41, "spread": "0.25 eV (17%)"}, "loss_by_heat": {"equation": "C₄H₁₂NOSi* + H* → C₄H₁₃NOSi", "doubts": ["Some of these results are doubtful; see the notes after them."], "reaction_energy_with_the_by_product_in_the_gas_eV": {"r²SCAN+rVV10": 1.57, "rev-vdW-DF2": 1.26, "optB88-vdW": 1.6, "HSE06-D3(BJ)": 1.62, "spread": "0.36 eV (23%)"}, "vibrations": "calculated", "log10_rate_per_molecule_per_second": {"r²SCAN+rVV10": [2.2, 4.5, 5.7], "rev-vdW-DF2": [3.2, 4.9, 6.0], "optB88-vdW": [1.8, 4.5, 5.7], "HSE06-D3(BJ)": [1.6, 4.5, 5.8], "spread": [1.6, 0.4, 0.3]}, "notes_on_the_results": {"doubts": ["A stretch of its way has no located saddle, and a higher one may lie there.", "The layer is crowded, in that its weakest molecule gains 0.3 eV less than a lone one in r²SCAN+rVV10. Any one molecule's loss can relieve that, so a fast loss may only thin the layer."]}}, "loss_by_H₂": {"equation": "C₄H₁₂NOSi* + H₂ → C₄H₁₃NOSi + H*", "doubts": ["Some of these results are doubtful; see the notes after them."], "note": "In r²SCAN+rVV10 its top is crossed far faster than this, and the rate is set by the escape of what leaves.", "reaction_energy_with_the_by_product_adsorbed_eV": {"r²SCAN+rVV10": 1.5, "rev-vdW-DF2": 1.56, "optB88-vdW": 1.58, "HSE06-D3(BJ)": 1.42, "spread": "0.16 eV (11%)"}, "reaction_energy_with_the_by_product_in_the_gas_eV": {"r²SCAN+rVV10": 2.57, "rev-vdW-DF2": 2.41, "optB88-vdW": 2.75, "HSE06-D3(BJ)": 2.53, "spread": "0.34 eV (13%)"}, "vibrations": "calculated", "log10_rate_per_molecule_per_second": {"r²SCAN+rVV10": [-20.5, -14.6, -10.7], "rev-vdW-DF2": [-18.5, -13.2, -10.2], "optB88-vdW": [-22.6, -16.3, -12.1], "HSE06-D3(BJ)": [-20.0, -14.2, -10.4], "spread": [4.1, 3.1, 1.9]}, "notes_on_the_results": {"doubts": ["The layer is crowded, in that its weakest molecule gains 0.3 eV less than a lone one in r²SCAN+rVV10. Any one molecule's loss can relieve that, so a fast loss may only thin the layer."]}}}}, "precursor_on_a_full_layer": {"Ru(0001)": {"note": "These take the layer as given, though r²SCAN+rVV10 doesn't show it to stay at 150 or 250 or 350 °C.", "cell": "1.57 nm², with 178 atoms in the slab and its layer, 2×2 k-points and a cutoff of 540 eV", "whole_molecule": {"held_by": "no bond or hydrogen bond, going by distances", "shortest_distances_Å": {"its O to an inhibitor's H": 2.48}, "height_of_its_Ru_above_the_undisturbed_layer's_highest_heavy_atom_Å": 1.5, "bader_charge_of_the_bound_molecule_e": -0.04, "binding_energy_eV": {"r²SCAN+rVV10": -0.51, "rev-vdW-DF2": -0.39, "optB88-vdW": -0.63, "spread": "0.24 eV (47%)"}, "vibrations": "estimated", "desorption": {"log10_rate_constant_per_second": {"r²SCAN+rVV10": [12.9, "at once", "at once"], "rev-vdW-DF2": ["at once", "at once", "at once"], "optB88-vdW": [11.4, 12.6, "at once"]}}}, "fastest_reaction_by_r²SCAN+rVV10_at_250_C": {"equation": "Ru(tmm)(CO)₃ → C₇H₅O₃Ru* + H*, by C–H scission", "doubts": ["Some of these results are doubtful; see the notes after them."], "sort": "scission of one of its C–H bonds", "lengths_at_its_top_Å": {"C–H, parting": 1.56}, "vibrations": "estimated", "log10_prefactor_per_second_at_250_C": 11.5, "notes_on_the_results": {"doubts": ["By r²SCAN+rVV10 at 250 °C its H could return within a second, so its rate holds only if that H is carried off.", "Its saddle wasn't followed down to the reactants and the products.", "The search moved inhibitors by up to 3.2 Å across the face, and the energies include that. No barrier to those moves was calculated, so the layer may block more than this shows."]}}, "other_reactions": [{"equation": "[C₆H₁₇N₂Si]* + Ru(tmm)(CO)₃ → [C₆H₁₇N₂Si]Ru(tmm)(CO)₂* + CO, where the inhibitor's group is in square brackets", "doubts": ["Its by-product was started where a simple model of dispersion holds it well, so it may bind more strongly elsewhere on the surface.", "Some of these results are doubtful; see the notes after them."], "r²SCAN+rVV10": {"reaction_energy_with_the_by_product_in_the_gas_eV": 0.87}, "notes_on_the_results": {"doubts": ["Its saddle wasn't followed down to the reactants and the products."]}}]}, "TiO₂": {"note": "These take the layer as given, though r²SCAN+rVV10 doesn't show it to stay at 150 or 250 or 350 °C.", "cell": "1.46 nm², with 168 atoms in the slab and its layer, 1×1 k-points and a cutoff of 540 eV", "whole_molecule": {"held_by": "no bond or hydrogen bond, going by distances", "shortest_distances_Å": {"its H to an inhibitor's H": 2.21}, "height_of_its_Ru_above_the_undisturbed_layer's_highest_heavy_atom_Å": 0.3, "bader_charge_of_the_bound_molecule_e": -0.03, "binding_energy_eV": {"r²SCAN+rVV10": -0.62, "rev-vdW-DF2": -0.5, "optB88-vdW": -0.79, "HSE06-D3(BJ)": -0.67, "spread": "0.29 eV (47%)"}, "vibrations": "estimated", "desorption": {"log10_prefactor_per_second_at_250_C": 17.6, "log10_rate_constant_per_second": {"r²SCAN+rVV10": [11.5, 12.7, "at once"], "rev-vdW-DF2": ["at once", "at once", "at once"], "optB88-vdW": [9.5, 11.1, 12.1], "HSE06-D3(BJ)": [10.9, 12.2, 13.0]}}}, "fastest_reaction_by_r²SCAN+rVV10_at_250_C": {"equation": "O–H* + Ru(tmm)(CO)₃ → O–Ru(CO)₃(tmm·H)*", "doubts": ["Some of these results are doubtful; see the notes after them."], "sort": "addition of the face's O–H to its tmm ligand and its Ru", "lengths_at_its_top_Å": {"O–H, parting": 1.47, "H–C, forming": 1.31, "Ru–O, forming": 3.15}, "vibrations": "calculated and estimated", "log10_prefactor_per_second_at_250_C": 12.5, "notes_on_the_results": {"doubts": ["By r²SCAN+rVV10 at 250 °C its product mostly falls back, so its rate rests on the assumed further step, and would be higher if that is quicker.", "Its saddle wasn't followed down to the reactants and the products."]}}, "other_reactions": [{"equation": "Ru(tmm)(CO)₃ → Ru(tmm)(CO)₂* + CO", "r²SCAN+rVV10": {"reaction_energy_with_the_by_product_in_the_gas_eV": 1.34}}, {"equation": "[C₄H₁₂NSi]* + Ru(tmm)(CO)₃ → [C₄H₁₂NSi]Ru(tmm)(CO)₂* + CO, where the inhibitor's group is in square brackets", "doubts": ["Some of these results are doubtful; see the notes after them."], "r²SCAN+rVV10": {"reaction_energy_with_the_by_product_in_the_gas_eV": 0.7}, "notes_on_the_results": {"doubts": ["Its saddle wasn't followed down to the reactants and the products."]}}]}}, "precursor_on_a_layer_with_one_molecule_missing": {"Ru(0001)": {"note": "These take the layer as given, though r²SCAN+rVV10 doesn't show it to stay at 150 or 250 or 350 °C.", "cell": "1.57 nm², with 152 atoms in the slab and its layer, 2×2 k-points and a cutoff of 540 eV", "not_searched": ["No further reaction was searched, since in the learned potential the precursor reacts freely with the face itself."], "whole_molecule": {"held_by": "bonding of its C to the face's Ru, bonding of its O to the face's Ru and bonding of its Ru to the face's Ru", "shortest_distances_Å": {"its C to the face's Ru": 2.04}, "height_of_its_Ru_above_the_undisturbed_layer's_highest_heavy_atom_Å": -2.4, "bader_charge_of_the_bound_molecule_e": -1.74, "binding_energy_eV": {"r²SCAN+rVV10": -3.38, "rev-vdW-DF2": -2.74, "optB88-vdW": -2.5, "spread": "0.88 eV (26%)"}, "vibrations": "estimated", "desorption": {"log10_prefactor_per_second_at_250_C": 19.5, "log10_rate_constant_per_second": {"r²SCAN+rVV10": [-20.5, -12.8, -7.7], "rev-vdW-DF2": [-13.0, -6.7, -2.5], "optB88-vdW": [-10.0, -4.3, -0.5], "spread": [10.5, 8.5, 7.2]}}}}, "TiO₂": {"note": "These take the layer as given, though r²SCAN+rVV10 doesn't show it to stay at 150 or 250 or 350 °C.", "cell": "1.46 nm², with 151 atoms in the slab and its layer, 1×1 k-points and a cutoff of 540 eV", "whole_molecule": {"held_by": "no bond or hydrogen bond, going by distances", "shortest_distances_Å": {"its O to the face's Ti": 3.32}, "height_of_its_Ru_above_the_undisturbed_layer's_highest_heavy_atom_Å": -0.3, "bader_charge_of_the_bound_molecule_e": -0.01, "binding_energy_eV": {"r²SCAN+rVV10": -0.78, "rev-vdW-DF2": -0.61, "optB88-vdW": -0.94, "HSE06-D3(BJ)": -0.88, "ωB97M-V": -0.87, "spread": "0.33 eV (42%)"}, "vibrations": "estimated", "desorption": {"log10_prefactor_per_second_at_250_C": 17.6, "log10_rate_constant_per_second": {"r²SCAN+rVV10": [9.6, 11.1, 12.1], "rev-vdW-DF2": [11.6, 12.8, "at once"], "optB88-vdW": [7.6, 9.6, 10.8], "HSE06-D3(BJ)": [8.3, 10.1, 11.3], "ωB97M-V": [8.6, 10.3, 11.5], "spread": [4.0, 3.2, null]}}}, "fastest_reaction_by_r²SCAN+rVV10_at_250_C": {"equation": "O–H* + Ru(tmm)(CO)₃ → O–Ru(CO)₃(tmm·H)*", "doubts": ["Some of these results are doubtful; see the notes after them."], "sort": "addition of the face's O–H to its tmm ligand and its Ru", "lengths_at_its_top_Å": {"O–H, parting": 0.99, "H–C, forming": 2.0, "Ru–O, forming": 2.68}, "vibrations": "calculated and estimated", "log10_prefactor_per_second_at_250_C": 12.8, "notes_on_the_results": {"doubts": ["By r²SCAN+rVV10 at 250 °C its product mostly falls back, so its rate rests on the assumed further step, and would be higher if that is quicker."]}}, "other_reactions": [{"equation": "Ru(tmm)(CO)₃ → Ru(tmm)(CO)₂* + CO", "doubts": ["Its by-product was started where a simple model of dispersion holds it well, so it may bind more strongly elsewhere on the surface."], "r²SCAN+rVV10": {"reaction_energy_with_the_by_product_in_the_gas_eV": 0.68}}, {"equation": "[C₄H₁₂NSi]* + Ru(tmm)(CO)₃ → [C₄H₁₂NSi]Ru(tmm)(CO)₂* + CO, where the inhibitor's group is in square brackets", "doubts": ["Some of these results are doubtful; see the notes after them."], "r²SCAN+rVV10": {"reaction_energy_with_the_by_product_in_the_gas_eV": 1.22}, "notes_on_the_results": {"doubts": ["Its saddle wasn't followed down to the reactants and the products."]}}]}}, "comparison": {"about": "These are calculated steps on ideal slabs, and no forecast of whether or where a film grows, even where the methods agree. A rule that we built on such steps called 22 of 50 published cases of selective deposition rightly (44%), where always saying “no selectivity” gets 25. What follows comes from the same states as the rates above. The precursor's uptake is how often an empty site gains it for at least a second. Where the bound molecule stays that long, every collision is assumed to count, less any that a calculated saddle before that state turns back. Otherwise it's the collisions times the chance of its likeliest reaction that leaves its central atom there. It has a range where a product can fall back or carry that atom off, or where the whole molecule, if it ignored its neighbours, would fill most sites but leaves within a second, as the further step that uses that state up takes a second or no time. Where r²SCAN+rVV10 has a by-product leave within that second, its calculated exit is the further step, and gives no range. By our own criterion the inhibitor stays where a lone molecule takes the layer's form within 100 s at 100 Pa, and then can't return to the gas within a second. A form that loses an H to a metal, or an acidic one to a bare metallic nitride's N or a metal's adsorbed O (whose hop to the metal is assumed), stays instead unless it's over 0.2 eV uphill in free energy, with that H adsorbed or gone as H₂ at 0.1 Pa, and always where we lack the H's energy. The layer is then taken to be complete, unless heat removes one of its molecules, or takes one over the top of a scission on a metal (other than a β hydrogen's), within a second, which may only thin it, and the precursor then has no rate. Nor has it where a form that wouldn't last crosses such a top, or loses one of two fragments other than H, sooner than it returns to the gas. Otherwise, where no form stays the surface is taken to be clean, though a few molecules may still break there, and where only another form does, whose layer wasn't calculated, the precursor has no rate. A layer is full by our own cut-off on what a further molecule gains, and a missing molecule's site is as it was before the inhibitor came. Further bonds, cross-links and reactions of a molecule's leftover ligands are left out, and only a few sorts of loss were searched. A form that has given off a by-product is assumed not to return, though on a hydroxylated oxide it might, by taking a neighbouring OH's proton.", "the_inhibitor's_fate": {"Ru(0001)": {"note": "These leave out a possible way of decomposing, which wasn't searched.", "r²SCAN+rVV10": ["thins or decomposes", "thins or decomposes", "thins or decomposes"], "rev-vdW-DF2": ["thins or decomposes", "thins or decomposes", "thins or decomposes"], "optB88-vdW": ["thins or decomposes", "thins or decomposes", "thins or decomposes"]}, "TiO₂": {"r²SCAN+rVV10": ["thins or decomposes", "thins or decomposes", "thins or decomposes"], "rev-vdW-DF2": ["thins or decomposes", "thins or decomposes", "thins or decomposes"], "optB88-vdW": ["thins or decomposes", "thins or decomposes", "thins or decomposes"], "HSE06-D3(BJ)": ["thins or decomposes", "thins or decomposes", "thins or decomposes"]}}, "log10_of_the_precursor's_uptake_on_Ru(0001)_over_that_on_TiO₂": {"without the inhibitor": {"r²SCAN+rVV10": [9.1, 8.3, 7.8], "rev-vdW-DF2": [9.9, 8.9, 8.8], "optB88-vdW": [6.9, 6.5, 6.3], "spread": [3.0, 2.4, 2.5]}}, "at_250_C": {"the inhibitor": "By r²SCAN+rVV10, on Ru(0001) the inhibitor thins or decomposes, and on TiO₂ it thins or decomposes. On Ru(0001) heat breaks up a better-held molecule of the layer in very roughly 10^-11 s (C₆H₁₇N₂Si* → CH₂* + C₅H₁₅N₂Si*, -0.6 eV), though its fragments may rejoin. What that leaves can differ from the calculated gap. On Ru(0001) H₂ removes a better-held molecule of the layer in about 10^-2 s (C₆H₁₇N₂Si* + H₂ → SiMe₂(NMe₂)₂ + H*, +0.6 eV), which may only thin it, as it's crowded. What that leaves can differ from the calculated gap. On TiO₂ heat removes a better-held molecule of the layer in very roughly 10^-4 s (C₄H₁₂NOSi* + H* → C₄H₁₃NOSi, +1.6 eV). What that leaves can differ from the calculated gap.", "without the inhibitor": "By r²SCAN+rVV10, on Ru(0001) the precursor binds by 4.2 eV and stays, and is assumed to be taken up at every collision, which is an upper limit, as any barrier on its way in is left out. On Ru(0001) its bound state already has a bond far longer than in the gas, and so is partly reacted. On TiO₂ the precursor is taken up by reacting (O–H* + Ru(tmm)(CO)₃ → O–Ru(CO)₃(tmm·H)*), at about 10^-4 s⁻¹. Its calculated uptake is at least tenfold faster on Ru(0001) by all 3 methods."}}, "run_times": {"about": "Measured hours of all the calculations that this pair draws on, most of which other records share. A card is a GPU.", "programs": ["dft", "dft", "PET-MAD-S 1.6.0", "dft-python", "simple-dftd3 1.7"], "r²SCAN+rVV10": {"core_hours": 1987.11}, "rev-vdW-DF2": {"core_hours": 238.14}, "optB88-vdW": {"core_hours": 238.47}, "HSE06-D3(BJ)": {"core_hours": 6.59, "card_hours": 0.41}, "ωB97M-V": {"core_hours": 142.36, "card_hours": 0.27}, "searches, and other runs": {"core_hours": 872.46, "card_hours": 0.34}}}